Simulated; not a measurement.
{"material": "monolayer phosphorene on Ru(11-20)", "family": "contacts to monolayer semiconductors", "design": {"channel": "phosphorene", "contact": "Ru", "face": "(11-20)"}, "system": "monolayer phosphorene on Ru(11-20)", "channel": "phosphorene", "contact": "Ru", "contact_structure": "hcp", "contact_face": "(11-20)", "method": "One unstrained sheet on a slab of the contact, relaxed in r²SCAN+rVV10 by our DFT code, with 0.1 eV of Gaussian smearing, from a structure that the learned potential PET-MAD had chosen and relaxed. The Fermi level and the electrostatic potential are from r²SCAN+rVV10 single points in our DFT code. The work of separation is from r²SCAN+rVV10 single points on the whole and its two parts, in our DFT code. The free sheet's HSE06 band edges, from our DFT code, with corrections for spin–orbit coupling and the k-mesh from r²SCAN+rVV10 in VASP 6.6.1 (our patched build), are placed by the electrostatic potential at the sheet's innermost atoms. The values are the cells' weighted mean. The sheet can shift the work function even of this contact's underside, so that is taken from a single point on each bare slab, with the contact's atoms left in place, in r²SCAN+rVV10 in our DFT code. The change in the vacuum level is counted from that bare underside too, so it includes any change that the sheet makes by moving the contact's top atoms.", "check_against_measurements": {"summary": "Against published spectra of 18 monolayers on clean conductors (such as those of Bruix et al.), hole barriers were 0.20 eV off (root mean square, and 0.64 at worst), and the change from one channel to another 0.13 eV off, while three monolayer transistors' electron barriers (Xing et al. and Liu et al.) were 0.16 to 0.63 eV under the calculated ones. The change from one contact to another is much less sure: in those spectra it was 0.23 eV off, no better than predicting no change (0.20), and in devices, mostly of thicker flakes that were calculated as one sheet, it was 0.34 eV off against 0.42, a gain that rests on one laboratory's series, with only 5 of 14 large calculated changes measured at half their size or more. One more measured contact gave no result, as its relaxation didn't settle. A later comparison, with one spectrum each of MoSSe, WSSe, PtTe₂, phosphorene, arsenene and PbI₂ (such as that of Sakano et al.), was worse: their hole barriers were 0.38 eV off (0.73 for phosphorene), and a change of channel 0.41 eV, against 0.73 for predicting none. Beyond those, only the dichalcogenides of Mo and W, PtSe₂, InSe and GaSe were compared. The other properties, the metallic compounds and most of the other contacts weren't.", "properties": {"electron barrier": {"bar": "missed, with an error of 0.23 eV in a change of contact in spectra, against 0.20 for predicting no change, though it met the bar in devices and, over all the spectra, for a change of channel", "least_change_taken_as_resolved": "0.45 eV"}, "hole barrier": {"bar": "missed, with an error of 0.23 eV in a change of contact in spectra, against 0.20 for predicting no change, though it met the bar in devices and, over all the spectra, for a change of channel", "least_change_taken_as_resolved": "0.45 eV"}}, "failed": {"a barrier's change between two contacts, against spectra": "an error in a change of 0.23 eV, against a bar of 0.40 and 0.20 for predicting no change, though it beat that against devices"}}, "limits": "This is an ideal, clean and static contact to an undoped sheet, unlike a metal that is evaporated straight onto one. The free sheet's edges are moved rigidly, which leaves out the contact's screening of the gap and the mixing of their states. Barriers read from transistors can be far lower. Only pure Fe, Co and Ni have spin, and no charge density wave is looked for, though a contact's free top layer can relax into one. A thin slab's work function and the change in its vacuum level swing with its thickness, and the sheet can settle differently on each slab. Here the two slabs' changes are 0.02 eV apart (0.3% of the work function).", "caution": "Some of these results are doubtful; see the notes after them.", "definitions": "The electron barrier is the sheet's conduction edge less the Fermi level, and the hole barrier the Fermi level less its valence edge. The spacing is between the two facing planes of atoms. The work of separation parts the two without letting either relax.", "free_sheet": {"structure": "black phosphorus", "lattice_A": [3.287, 4.587], "ionisation_energy_eV": 5.432, "electron_affinity_eV": 3.915}, "values": {"electron_barrier_eV": 0.6, "hole_barrier_eV": 0.918, "work_function_of_slab_underside_eV": 4.476, "vacuum_level_change_on_adding_sheet_eV": 0.01, "rigid_work_of_separation_J_per_m2": 6.338, "spacing_between_outer_planes_A": 1.49}, "cells": [{"contact_thickness": "6 planes", "contact_strains": [0.0305, -0.0179], "area_A2": 60.3, "weight": 0.5, "values": {"electron_barrier_eV": 0.61, "hole_barrier_eV": 0.907, "work_function_of_slab_underside_eV": 4.494, "vacuum_level_change_on_adding_sheet_eV": 0.002, "rigid_work_of_separation_J_per_m2": 6.354, "spacing_between_outer_planes_A": 1.489}, "largest_force_eV_per_A": 0.014, "structure_from_learned_potential": {"cell_A": [[0.0, 4.587, 0.0], [-13.147, 0.0, 0.0], [0.0, 0.0, 24.801]], "symbols": ["P", "P", "P", "P", "P", "P", "P", "P", "P", "P", "P", "P", "P", "P", "P", "P", "Ru", "Ru", "Ru", "Ru", "Ru", "Ru", "Ru", "Ru", "Ru", "Ru", "Ru", "Ru", "Ru", "Ru", "Ru", "Ru", "Ru", "Ru", "Ru", "Ru", "Ru", "Ru", "Ru", "Ru", "Ru", "Ru", "Ru", "Ru", "Ru", "Ru", "Ru", "Ru", "Ru", "Ru", "Ru", "Ru"], "positions_A": [[-11.479, 0.962, 17.286], [-9.843, 2.472, 17.127], [-9.979, 2.995, 14.911], [-11.378, 4.654, 15.23], [-8.229, 1.033, 17.564], [-6.569, 2.506, 17.801], [-6.568, 3.113, 15.693], [-7.799, 4.919, 15.502], [-4.905, 1.034, 17.566], [-3.293, 2.473, 17.126], [-3.162, 2.995, 14.907], [-5.341, 4.921, 15.506], [-1.658, 0.964, 17.288], [0.005, 2.329, 16.782], [0.001, 2.303, 14.499], [-1.759, 4.651, 15.233], [0.004, -0.078, 13.753], [-4.319, -0.034, 13.589], [-8.827, -0.032, 13.59], [-11.05, 1.559, 13.566], [-2.089, 1.555, 13.566], [-6.568, 1.595, 13.975], [0.002, 2.317, 12.126], [-4.377, 2.308, 12.273], [-8.766, 2.308, 12.273], [-10.944, 3.816, 12.212], [-2.201, 3.816, 12.212], [-6.571, 3.836, 12.297], [0.0, 4.586, 10.913], [-4.382, 4.586, 10.913], [-8.764, 4.586, 10.913], [-10.956, 1.529, 10.913], [-2.191, 1.529, 10.913], [-6.573, 1.529, 10.913], [0.0, 2.293, 9.568], [-4.382, 2.293, 9.568], [-8.764, 2.293, 9.568], [-10.956, 3.822, 9.568], [-2.191, 3.822, 9.568], [-6.573, 3.822, 9.568], [0.0, 4.586, 8.21], [-4.382, 4.586, 8.21], [-8.764, 4.586, 8.21], [-10.956, 1.529, 8.21], [-2.191, 1.529, 8.21], [-6.573, 1.529, 8.21], [0.0, 2.293, 7.0], [-4.382, 2.293, 7.0], [-8.764, 2.293, 7.0], [-10.956, 3.822, 7.0], [-2.191, 3.822, 7.0], [-6.573, 3.822, 7.0]]}, "structure_after_dft": {"cell_A": [[0.0, 4.587, 0.0], [-13.147, 0.0, 0.0], [0.0, 0.0, 24.801]], "symbols": ["P", "P", "P", "P", "P", "P", "P", "P", "P", "P", "P", "P", "P", "P", "P", "P", "Ru", "Ru", "Ru", "Ru", "Ru", "Ru", "Ru", "Ru", "Ru", "Ru", "Ru", "Ru", "Ru", "Ru", "Ru", "Ru", "Ru", "Ru", "Ru", "Ru", "Ru", "Ru", "Ru", "Ru", "Ru", "Ru", "Ru", "Ru", "Ru", "Ru", "Ru", "Ru", "Ru", "Ru", "Ru", "Ru"], "positions_A": [[-11.468, 0.999, 17.287], [-9.817, 2.47, 17.127], [-9.973, 3.01, 14.88], [-11.375, 4.648, 15.235], [-8.238, 0.991, 17.567], [-6.573, 2.444, 17.752], [-6.573, 3.082, 15.631], [-7.825, 4.87, 15.481], [-4.909, 0.991, 17.567], [-3.33, 2.47, 17.127], [-3.174, 3.01, 14.88], [-5.321, 4.87, 15.481], [-1.678, 0.999, 17.287], [0.0, 2.35, 16.802], [-0.0, 2.28, 14.493], [-1.772, 4.648, 15.235], [-0.0, -0.11, 13.766], [-4.3, -0.028, 13.578], [-8.846, -0.028, 13.578], [-11.05, 1.556, 13.574], [-2.096, 1.556, 13.574], [-6.573, 1.556, 13.986], [0.0, 2.317, 12.146], [-4.386, 2.306, 12.273], [-8.76, 2.306, 12.273], [-10.939, 3.811, 12.204], [-2.207, 3.811, 12.204], [-6.573, 3.804, 12.282], [0.0, 4.586, 10.925], [-4.382, 4.586, 10.925], [-8.764, 4.586, 10.925], [-10.956, 1.529, 10.925], [-2.191, 1.529, 10.925], [-6.573, 1.529, 10.925], [0.0, 2.293, 9.589], [-4.382, 2.293, 9.589], [-8.764, 2.293, 9.589], [-10.956, 3.822, 9.589], [-2.191, 3.822, 9.589], [-6.573, 3.822, 9.589], [0.0, 4.586, 8.221], [-4.382, 4.586, 8.221], [-8.764, 4.586, 8.221], [-10.956, 1.529, 8.221], [-2.191, 1.529, 8.221], [-6.573, 1.529, 8.221], [0.0, 2.293, 6.994], [-4.382, 2.293, 6.994], [-8.764, 2.293, 6.994], [-10.956, 3.822, 6.994], [-2.191, 3.822, 6.994], [-6.573, 3.822, 6.994]]}}, {"contact_thickness": "7 planes", "contact_strains": [0.0305, -0.0179], "area_A2": 60.3, "weight": 0.5, "values": {"electron_barrier_eV": 0.589, "hole_barrier_eV": 0.928, "work_function_of_slab_underside_eV": 4.457, "vacuum_level_change_on_adding_sheet_eV": 0.018, "rigid_work_of_separation_J_per_m2": 6.323, "spacing_between_outer_planes_A": 1.492}, "largest_force_eV_per_A": 0.017, "structure_from_learned_potential": {"cell_A": [[0.0, 4.587, 0.0], [-13.147, 0.0, 0.0], [0.0, 0.0, 26.158]], "symbols": ["P", "P", "P", "P", "P", "P", "P", "P", "P", "P", "P", "P", "P", "P", "P", "P", "Ru", "Ru", "Ru", "Ru", "Ru", "Ru", "Ru", "Ru", "Ru", "Ru", "Ru", "Ru", "Ru", "Ru", "Ru", "Ru", "Ru", "Ru", "Ru", "Ru", "Ru", "Ru", "Ru", "Ru", "Ru", "Ru", "Ru", "Ru", "Ru", "Ru", "Ru", "Ru", "Ru", "Ru", "Ru", "Ru", "Ru", "Ru", "Ru", "Ru", "Ru", "Ru"], "positions_A": [[-11.479, 0.965, 18.643], [-9.844, 2.476, 18.486], [-9.981, 2.997, 16.27], [-11.378, 4.659, 16.587], [-8.229, 1.038, 18.92], [-6.568, 2.509, 19.158], [-6.569, 3.121, 17.049], [-7.802, 4.926, 16.856], [-4.904, 1.038, 18.919], [-3.291, 2.476, 18.482], [-3.159, 2.998, 16.265], [-5.338, 4.927, 16.858], [-1.657, 0.967, 18.645], [0.005, 2.332, 18.137], [0.002, 2.305, 15.855], [-1.757, 4.657, 16.59], [0.004, -0.079, 15.111], [-4.322, -0.039, 14.941], [-8.824, -0.038, 14.943], [-11.049, 1.56, 14.922], [-2.088, 1.557, 14.922], [-6.568, 1.601, 15.334], [0.002, 2.317, 13.473], [-4.376, 2.306, 13.618], [-8.765, 2.306, 13.618], [-10.943, 3.818, 13.559], [-2.2, 3.817, 13.559], [-6.57, 3.837, 13.641], [0.0, 4.586, 12.274], [-4.382, 4.586, 12.274], [-8.764, 4.586, 12.274], [-10.956, 1.529, 12.274], [-2.191, 1.529, 12.274], [-6.573, 1.529, 12.274], [0.0, 2.293, 10.922], [-4.382, 2.293, 10.922], [-8.764, 2.293, 10.922], [-10.956, 3.822, 10.922], [-2.191, 3.822, 10.922], [-6.573, 3.822, 10.922], [0.0, 4.586, 9.557], [-4.382, 4.586, 9.557], [-8.764, 4.586, 9.557], [-10.956, 1.529, 9.557], [-2.191, 1.529, 9.557], [-6.573, 1.529, 9.557], [0.0, 2.293, 8.217], [-4.382, 2.293, 8.217], [-8.764, 2.293, 8.217], [-10.956, 3.822, 8.217], [-2.191, 3.822, 8.217], [-6.573, 3.822, 8.217], [0.0, 4.586, 7.0], [-4.382, 4.586, 7.0], [-8.764, 4.586, 7.0], [-10.956, 1.529, 7.0], [-2.191, 1.529, 7.0], [-6.573, 1.529, 7.0]]}, "structure_after_dft": {"cell_A": [[0.0, 4.587, 0.0], [-13.147, 0.0, 0.0], [0.0, 0.0, 26.158]], "symbols": ["P", "P", "P", "P", "P", "P", "P", "P", "P", "P", "P", "P", "P", "P", "P", "P", "Ru", "Ru", "Ru", "Ru", "Ru", "Ru", "Ru", "Ru", "Ru", "Ru", "Ru", "Ru", "Ru", "Ru", "Ru", "Ru", "Ru", "Ru", "Ru", "Ru", "Ru", "Ru", "Ru", "Ru", "Ru", "Ru", "Ru", "Ru", "Ru", "Ru", "Ru", "Ru", "Ru", "Ru", "Ru", "Ru", "Ru", "Ru", "Ru", "Ru", "Ru", "Ru"], "positions_A": [[-11.47, 1.004, 18.643], [-9.818, 2.475, 18.479], [-9.981, 3.018, 16.235], [-11.382, 4.655, 16.592], [-8.24, 0.994, 18.913], [-6.573, 2.444, 19.098], [-6.573, 3.086, 16.978], [-7.827, 4.876, 16.825], [-4.907, 0.994, 18.913], [-3.328, 2.475, 18.48], [-3.165, 3.018, 16.235], [-5.319, 4.876, 16.825], [-1.676, 1.004, 18.643], [0.0, 2.356, 18.153], [0.0, 2.281, 15.844], [-1.764, 4.655, 16.592], [0.0, -0.109, 15.115], [-4.302, -0.027, 14.927], [-8.845, -0.027, 14.927], [-11.05, 1.559, 14.926], [-2.096, 1.559, 14.926], [-6.573, 1.558, 15.322], [0.0, 2.312, 13.49], [-4.388, 2.304, 13.618], [-8.758, 2.304, 13.618], [-10.942, 3.812, 13.551], [-2.205, 3.812, 13.551], [-6.573, 3.807, 13.631], [0.0, 4.586, 12.282], [-4.382, 4.586, 12.282], [-8.764, 4.586, 12.282], [-10.956, 1.529, 12.282], [-2.191, 1.529, 12.282], [-6.573, 1.529, 12.282], [0.0, 2.293, 10.939], [-4.382, 2.293, 10.939], [-8.764, 2.293, 10.939], [-10.956, 3.822, 10.939], [-2.191, 3.822, 10.939], [-6.573, 3.822, 10.939], [0.0, 4.586, 9.571], [-4.382, 4.586, 9.571], [-8.764, 4.586, 9.571], [-10.956, 1.529, 9.571], [-2.191, 1.529, 9.571], [-6.573, 1.529, 9.571], [0.0, 2.293, 8.234], [-4.382, 2.293, 8.234], [-8.764, 2.293, 8.234], [-10.956, 3.822, 8.234], [-2.191, 3.822, 8.234], [-6.573, 3.822, 8.234], [0.0, 4.586, 7.001], [-4.382, 4.586, 7.001], [-8.764, 4.586, 7.001], [-10.956, 1.529, 7.001], [-2.191, 1.529, 7.001], [-6.573, 1.529, 7.001]]}}], "notes_on_the_results": {"notes": ["in the first cell, the atoms of the sheet's lowest plane lie from 0.82 to 1.96 Å over the contact's top plane, and the barriers are means over places that differ by up to 0.12 eV", "in the second cell, the atoms of the sheet's lowest plane lie from 0.82 to 1.95 Å over the contact's top plane, and the barriers are means over places that differ by up to 0.14 eV", "a bond in the sheet has changed by over 10%, so the barriers only say where the free sheet's edges would lie"]}, "run_times": ["starting structure from the learned potential PET-MAD, 2 runs (52 to 58 atoms): 57 to 86 s each on 16 vCPUs (AMD EPYC).", "r²SCAN+rVV10 relaxation in our DFT code, 2 runs (52 to 58 atoms): 263 to 568 s each on 16 vCPUs (AMD EPYC, Intel Xeon).", "r²SCAN+rVV10 single point in our DFT code, 2 runs (52 to 58 atoms): 94 to 169 s each on 16 vCPUs (AMD EPYC, Intel Xeon).", "r²SCAN+rVV10 single points on the whole and its two parts in our DFT code, 2 runs (52 to 58 atoms): 130 to 442 s each on 16 vCPUs (AMD EPYC, Intel Xeon).", "single point in r²SCAN+rVV10, in our DFT code, 2 runs (36 to 42 atoms): 55 to 85 s each on 8 vCPUs (AMD EPYC)."]}